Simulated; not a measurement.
{"material": "amorphous SiO₂/largely crystalline HfO₂ with an oxide layer of 75% Ba and 25% B", "family": "dipole layers between amorphous silica and largely crystalline hafnia", "design": {"dopant": "B", "codopant": "Ba", "share": 75}, "added_cations_1e14_per_cm2": {"B": 1.81, "Ba": 5.44}, "method": "Learned potentials made this structure. NEP89 quenched the two films, and PET-MAD relaxed them, and then, with every mass set to 25 u, melted the middle of the stack at 5000 K, held it at 3200 K for 4.5 ps, cooled it to 1400 K in 9 ps and then to 100 K, and relaxed it. r²SCAN at 500 eV (PAW, Γ point, dipole correction) then relaxed it for up to 12 steps, towards 0.12 eV/Å. Atoms tagged 0 stayed where the potentials put them, and those tagged 2 moved as one body. The undoped stacks' and crystalline oxides' values were calculated beforehand in the DFT code, with the same PAW files. A threshold shift is the vacuum step of a blank, which is the same stack with a layer of HfO₂, less this stack's.", "check_against_measurements": "This method missed its check: for six elements, differences between mean shifts were 0.32 V off, where 0.25 was allowed and predicting no change gives 0.44. That supports a large change's direction, and not its size. The other quantities are unchecked. No measured shift was compared for B. No measured shift was compared for Ba.", "limits": "There is no silicon channel, gate metal or fixed charge, and the layer was put at the interface by hand. The potentials have no explicit long-range electrostatics. PET-MAD's energies favour large dipoles more than r²SCAN's do, so it probably exaggerates differences between layers. The slab's free faces can set its gap. The melt's height is fixed by an assumed volume for each oxide, which the added thickness mostly repeats.", "note": "This is one small glass. Its step scatters from glass to glass by 0.6 to 1.2 V, depending on the layer, so only the mean of many is a prediction. A state's shares are as the DFT code divides it among the atoms, and another division would give other shares.", "zero_of_the_shifts": "The blank only adds HfO₂ to HfO₂, which should shift nothing, yet its vacuum step lies 0.26 ± 0.05 V from that of the stack with no layer, for an unknown cause. So the zero of these shifts is unsure by about that much, and those from the blank were mostly more negative than the measured ones.", "threshold_shift_of_all_cells_V": {"mean": -1.201, "standard_error": 0.093, "cells": 127, "mean_from_the_stack_with_no_layer": -0.94}, "r2SCAN": {"vacuum_step_hafnia_less_silica_eV": 0.491, "slab_gap_eV": 3.175, "highest_filled_state_shares": {"Si": 0.0, "O": 0.96, "Hf": 0.04, "B": 0.0, "Ba": 0.0}, "lowest_empty_state_shares": {"Si": 0.2, "O": 0.63, "Hf": 0.07, "B": 0.0, "Ba": 0.1}, "threshold_shift_V": -2.286, "largest_force_left_eV_per_angstrom": 0.094, "dopants": {"B": {"effective_coordination_number": 2.96, "oxygen_bond_angstrom": 1.376, "share_of_its_oxygens_on_Si": 0.17, "share_of_its_oxygens_on_Hf": 0.67}, "Ba": {"effective_coordination_number": 4.94, "oxygen_bond_angstrom": 2.649, "share_of_its_oxygens_on_Si": 0.54, "share_of_its_oxygens_on_Hf": 0.58}}, "Si_O_Si_bridges": 43, "oxygens_on_one_Si": 10, "O_O_bonds": 0}, "structure_from_the_learned_potentials": {"cell_angstrom": [10.5, 10.5, 29.0], "elements": "Si O O Si O O Si O O O O O O O O O O O Si Si O Si O O O O Si Si O O Si O O Si Si O Si O Si Si O O O O Si Si O O O O O O O Si Si O O O Si Si Si O O Si O O O Si O O O Si O O O O Hf O O O O Hf O O O O Hf O O O O O O Hf O Hf O O Hf O O O O Hf Hf Hf Hf Hf O Hf Hf Hf Hf O Hf Hf Hf O Hf O O O O Hf O Hf O O O O O O O O O O Hf O O Hf O Hf O O O O O B O Ba O O Ba O B Ba Ba Ba O Ba O", "tags": "00100110100011011001000010011011101100100111100001101101110010010111010111121121111211222212122221221222112121112122112211122111221212221122211211111111111111111", "positions_angstrom": [[9.808, 4.388, 5.843], [6.827, 3.411, 7.637], [6.845, 7.617, 11.585], [0.954, 9.727, 6.29], [6.502, 7.398, 5.294], [3.281, 8.486, 9.085], [3.016, 4.497, 9.089], [2.878, 5.903, 8.199], [8.279, 8.029, 9.579], [0.759, 0.532, 5.305], [5.803, 4.938, 5.846], [9.678, 7.114, 7.298], [5.607, 5.481, 12.151], [2.801, 2.745, 15.853], [9.866, 4.404, 7.458], [3.806, 9.794, 11.38], [9.438, 3.651, 9.843], [4.779, 7.23, 7.132], [6.358, 0.833, 6.278], [8.579, 0.865, 10.935], [8.28, 4.0, 5.449], [10.03, 7.358, 5.735], [0.396, 3.266, 5.35], [7.738, 0.859, 7.177], [4.886, 6.6, 9.713], [0.888, 8.255, 5.609], [6.811, 3.658, 6.04], [7.042, 8.747, 10.47], [1.131, 7.896, 16.364], [4.859, 0.7, 6.995], [10.498, 4.56, 8.962], [3.707, 7.214, 12.012], [10.49, 3.252, 16.007], [3.263, 0.778, 7.429], [5.815, 3.091, 8.922], [3.339, 4.858, 10.706], [3.914, 7.117, 8.475], [10.159, 9.804, 7.312], [8.025, 3.837, 10.617], [6.037, 6.415, 6.49], [4.265, 3.652, 8.456], [0.985, 1.067, 13.903], [6.599, 4.147, 9.941], [1.519, 3.851, 9.049], [4.424, 6.024, 11.176], [0.844, 1.93, 6.155], [7.196, 6.24, 7.648], [6.655, 10.052, 5.297], [10.175, 5.834, 5.169], [5.358, 1.023, 18.066], [0.065, 6.022, 9.583], [2.39, 1.992, 6.718], [1.598, 8.651, 12.454], [4.155, 9.761, 9.784], [7.415, 8.677, 5.692], [7.558, 10.109, 11.223], [3.881, 9.211, 13.922], [3.38, 0.507, 9.052], [9.21, 0.554, 7.824], [8.287, 7.394, 8.067], [4.685, 8.588, 15.266], [6.299, 2.237, 5.434], [8.869, 8.301, 5.047], [3.184, 8.688, 12.492], [10.222, 1.77, 7.355], [8.182, 5.105, 11.616], [5.755, 1.697, 9.635], [7.114, 6.147, 12.318], [7.6, 8.695, 7.334], [9.17, 0.527, 9.451], [2.43, 9.941, 6.958], [9.92, 0.971, 13.689], [6.069, 10.421, 20.194], [4.147, 7.064, 15.388], [9.58, 5.016, 20.323], [6.222, 9.026, 23.941], [4.49, 1.496, 19.833], [4.005, 3.248, 19.419], [2.724, 9.029, 23.943], [0.764, 5.519, 17.624], [0.219, 7.524, 19.27], [2.399, 6.377, 16.172], [7.585, 2.547, 19.168], [4.469, 6.624, 21.939], [4.264, 9.364, 16.653], [6.142, 4.31, 17.932], [4.467, 2.626, 23.515], [9.721, 6.587, 23.9], [0.971, 9.348, 22.13], [2.721, 3.774, 23.953], [1.52, 5.604, 14.685], [6.218, 1.333, 23.886], [9.227, 2.406, 14.153], [2.721, 10.463, 22.41], [0.963, 1.378, 21.93], [6.223, 10.464, 22.413], [4.467, 1.373, 21.929], [3.195, 4.964, 17.409], [9.722, 10.468, 22.416], [9.722, 9.031, 23.948], [8.287, 0.882, 17.321], [4.472, 9.346, 22.124], [7.971, 1.377, 21.934], [4.473, 7.88, 23.52], [0.97, 1.53, 19.764], [7.896, 0.611, 19.265], [0.968, 2.626, 23.52], [1.527, 3.469, 17.282], [6.216, 3.774, 23.943], [0.88, 5.701, 19.79], [7.76, 4.59, 19.33], [7.775, 9.908, 15.975], [7.974, 7.88, 23.52], [6.279, 8.675, 15.165], [6.219, 5.214, 22.419], [2.72, 5.215, 22.425], [4.504, 5.204, 19.054], [8.097, 3.42, 16.01], [0.972, 7.882, 23.525], [9.719, 1.335, 23.891], [5.159, 3.234, 15.68], [2.755, 0.514, 20.1], [4.915, 7.253, 18.56], [9.721, 5.217, 22.426], [7.974, 6.626, 21.938], [6.54, 2.375, 16.858], [9.757, 0.448, 20.025], [8.884, 8.161, 16.184], [7.972, 4.1, 22.133], [7.975, 9.349, 22.128], [1.33, 1.472, 17.833], [2.721, 6.587, 23.896], [6.186, 5.229, 20.303], [2.717, 1.332, 23.881], [0.97, 4.101, 22.138], [6.224, 6.584, 23.891], [9.965, 7.149, 17.54], [2.806, 5.507, 20.247], [4.466, 4.097, 22.128], [7.969, 2.628, 23.52], [9.718, 3.777, 23.952], [5.329, 9.151, 18.426], [1.019, 3.481, 19.316], [0.967, 6.628, 21.942], [9.74, 0.733, 12.045], [5.713, 9.247, 9.651], [7.753, 6.416, 13.729], [9.267, 3.029, 15.444], [6.571, 0.932, 15.365], [5.724, 1.387, 12.887], [8.44, 5.908, 17.977], [9.19, 10.249, 14.476], [0.643, 8.312, 9.945], [7.896, 2.307, 11.288], [3.964, 2.911, 15.106], [10.136, 7.594, 13.986], [1.929, 0.008, 15.925], [1.553, 3.508, 13.266], [7.179, 9.253, 18.014], [6.68, 5.962, 15.988], [3.87, 2.718, 13.752]]}, "structure_after_r2SCAN": {"cell_angstrom": [10.5, 10.5, 29.0], "elements": "Si O O Si O O Si O O O O O O O O O O O Si Si O Si O O O O Si Si O O Si O O Si Si O Si O Si Si O O O O Si Si O O O O O O O Si Si O O O Si Si Si O O Si O O O Si O O O Si O O O O Hf O O O O Hf O O O O Hf O O O O O O Hf O Hf O O Hf O O O O Hf Hf Hf Hf Hf O Hf Hf Hf Hf O Hf Hf Hf O Hf O O O O Hf O Hf O O O O O O O O O O Hf O O Hf O Hf O O O O O B O Ba O O Ba O B Ba Ba Ba O Ba O", "tags": "00100110100011011001000010011011101100100111100001101101110010010111010111121121111211222212122221221222112121112122112211122111221212221122211211111111111111111", "positions_angstrom": [[9.808, 4.388, 5.843], [6.827, 3.411, 7.637], [6.812, 7.564, 11.568], [0.954, 9.727, 6.29], [6.502, 7.398, 5.294], [3.247, 8.479, 9.05], [2.999, 4.491, 9.068], [2.878, 5.903, 8.199], [8.243, 8.007, 9.578], [0.759, 0.532, 5.305], [5.803, 4.938, 5.846], [9.678, 7.114, 7.298], [5.556, 5.41, 12.106], [2.5, 2.529, 15.68], [9.866, 4.404, 7.458], [3.743, 9.765, 11.347], [9.435, 3.626, 9.814], [4.779, 7.23, 7.132], [6.358, 0.833, 6.278], [8.494, 0.808, 10.894], [8.28, 4.0, 5.449], [10.03, 7.358, 5.735], [0.396, 3.266, 5.35], [7.738, 0.859, 7.177], [4.875, 6.584, 9.705], [0.888, 8.255, 5.609], [6.811, 3.658, 6.04], [6.978, 8.702, 10.455], [0.837, 7.701, 16.194], [4.859, 0.7, 6.995], [10.495, 4.553, 8.958], [3.674, 7.19, 11.97], [10.175, 3.145, 15.775], [3.263, 0.778, 7.429], [5.799, 3.075, 8.9], [3.304, 4.84, 10.667], [3.914, 7.117, 8.475], [10.159, 9.804, 7.312], [8.013, 3.803, 10.573], [6.037, 6.415, 6.49], [4.265, 3.652, 8.456], [0.702, 0.807, 13.975], [6.572, 4.113, 9.926], [1.509, 3.835, 8.995], [4.374, 5.992, 11.153], [0.844, 1.93, 6.155], [7.196, 6.24, 7.648], [6.655, 10.052, 5.297], [10.175, 5.834, 5.169], [5.02, 0.776, 17.878], [0.051, 6.008, 9.579], [2.39, 1.992, 6.718], [1.494, 8.579, 12.262], [4.116, 9.741, 9.768], [7.415, 8.677, 5.692], [7.452, 10.083, 11.172], [3.649, 9.122, 13.87], [3.365, 0.51, 9.046], [9.21, 0.554, 7.824], [8.287, 7.394, 8.067], [4.426, 8.37, 15.144], [6.299, 2.237, 5.434], [8.869, 8.301, 5.047], [3.071, 8.645, 12.405], [10.222, 1.77, 7.355], [8.16, 5.079, 11.559], [5.775, 1.648, 9.534], [7.057, 6.079, 12.277], [7.6, 8.695, 7.334], [9.143, 0.482, 9.431], [2.43, 9.941, 6.958], [9.667, 0.726, 13.639], [5.686, 10.169, 19.996], [3.827, 6.869, 15.189], [9.2, 4.752, 20.094], [5.828, 8.766, 23.708], [4.088, 1.24, 19.616], [3.576, 2.97, 19.154], [2.33, 8.768, 23.71], [0.46, 5.307, 17.409], [-0.184, 7.287, 19.072], [2.088, 6.18, 15.978], [7.24, 2.303, 18.954], [4.074, 6.363, 21.706], [4.029, 9.099, 16.551], [5.782, 4.031, 17.717], [4.073, 2.365, 23.282], [9.326, 6.327, 23.667], [0.576, 9.088, 21.897], [2.326, 3.514, 23.72], [1.229, 5.472, 14.453], [5.824, 1.072, 23.653], [8.91, 2.151, 14.02], [2.327, 10.203, 22.177], [0.568, 1.117, 21.697], [5.828, 10.203, 22.18], [4.072, 1.112, 21.696], [2.88, 4.738, 17.174], [9.328, 10.207, 22.183], [9.328, 8.77, 23.715], [7.939, 0.635, 17.163], [4.077, 9.086, 21.891], [7.577, 1.116, 21.701], [4.078, 7.619, 23.287], [0.583, 1.328, 19.555], [7.534, 0.364, 19.111], [0.574, 2.365, 23.287], [1.208, 3.27, 17.098], [5.821, 3.514, 23.71], [0.5, 5.471, 19.599], [7.401, 4.345, 19.12], [7.466, 9.646, 15.825], [7.579, 7.619, 23.287], [6.014, 8.382, 15.019], [5.824, 4.954, 22.186], [2.325, 4.954, 22.192], [4.132, 4.944, 18.851], [7.768, 3.172, 15.845], [0.577, 7.621, 23.292], [9.324, 1.075, 23.658], [4.881, 2.93, 15.418], [2.347, 0.271, 19.844], [4.591, 6.965, 18.364], [9.326, 4.957, 22.193], [7.58, 6.365, 21.705], [6.223, 2.105, 16.731], [9.398, 0.212, 19.819], [8.613, 7.963, 16.006], [7.577, 3.839, 21.9], [7.58, 9.088, 21.894], [0.916, 1.292, 17.618], [2.327, 6.326, 23.663], [5.805, 4.94, 20.077], [2.322, 1.072, 23.648], [0.576, 3.841, 21.905], [5.83, 6.324, 23.658], [9.626, 6.893, 17.333], [2.431, 5.256, 20.008], [4.072, 3.836, 21.895], [7.574, 2.368, 23.287], [9.324, 3.516, 23.719], [5.029, 8.862, 18.325], [0.653, 3.279, 19.11], [0.572, 6.368, 21.709], [9.66, 0.595, 11.972], [5.658, 9.191, 9.618], [7.657, 6.268, 13.707], [8.947, 2.827, 15.283], [6.244, 0.661, 15.22], [5.664, 1.598, 12.953], [8.089, 5.651, 17.749], [8.832, 10.004, 14.277], [0.596, 8.36, 9.902], [7.884, 2.279, 11.227], [3.63, 2.729, 14.896], [9.974, 7.49, 13.837], [1.76, -0.239, 15.921], [1.131, 3.287, 13.205], [6.864, 9.0, 17.871], [6.319, 5.677, 15.796], [3.496, 2.661, 13.535]]}, "run_times": ["melt and quench of 2 cells with the learned potential PET-MAD, 64 runs (161 atoms): 2,412 to 5,776 s each on 4 vCPUs (AMD EPYC, Intel Xeon).", "r²SCAN relaxation, 127 runs (161 atoms): 145 to 1,361 s each on 16 vCPUs (AMD EPYC, Intel Xeon).", "HSE06 single point, 4 runs (161 atoms): 415 to 1,049 s each on 16 vCPUs (AMD EPYC, Intel Xeon)."]}